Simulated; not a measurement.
{"material": "amorphous Y₀.₉Al₀.₁O₁.₅ on GaN", "family": "amorphous insulators on GaN and silicon carbide", "design": {"channel": "GaN", "host": "Y", "guest": "Al", "share": 0.1, "nitrogen": 0}, "what": "one periodic stack of amorphous Y₀.₉Al₀.₁O₁.₅ and GaN(0001), with two interfaces", "formula": "Al4Ga120Y38H18N120O72", "method": "Quenched from the melt with the learned potential PET-MAD, and partly relaxed in r²SCAN with the channel's inner planes held. The barriers use this stack's line-up, HSE06 edges for the channel, and dielectric-dependent PBE0 edges for the vibrating glass. The channel is two mirrored halves, whose backs are capped with hydrogen and face each other across a gap.", "check_against_measurements": {"summary": "Barriers for holes were compared with 18 photoemission values from three groups, mostly of simple oxides on GaN. A change of insulator within one group's values was 0.63 eV off, against 1.03 eV for predicting no change, but among the metal oxides alone it was hardly better than predicting no change. Barriers for electrons failed the same check (1.6 eV off, no better than no change), and oxynitrides, the interface's own dipole and the other properties are unchecked.", "properties": {"barrier for holes": {"bar": "missed, with an error in a change of 0.63 eV, where 0.5 was allowed and predicting no change gives 1.03", "least_change_taken_as_resolved": "0.65 eV"}}, "failed": {"barrier for electrons": "an error in a change of 1.63 eV, against a bar of 0.50 and 1.60 for predicting no change"}}, "known_limit": "Against 12 measured cases on GaN and SiC, ten of this method's conduction edges were within about 0.8 eV, as often high as low. MgO's was about 3 eV too low, and that of an oxide of Al and Ti 1.5 eV too high. So a change in the barrier for electrons between insulators was no better than predicting none.", "caveats": ["By our own rule, a cell is partly crystallised if its cations' strongest Bragg peak is over half a perfect crystal's. Glassy ones have 0.15 to 0.4 of it, and some lie between.", "The hybrid's gaps of these glasses can miss those of real films by about 2 eV either way. Silica's is 9.9 eV against a measured 8.9 (Afanas'ev and Stesmans, 2000), and MgO's barriers on GaN are 2.3 eV for holes and 0.1 for electrons, against a measured 1.2 and 2.8 (Supardan and colleagues, 2019)."], "quench_ps": 13.8, "partly_crystallised": false, "strongest_bragg_peak_of_the_cations": 0.273, "barriers_ev": {"electrons": 1.288, "holes": 1.402}, "r2scan_gap_at_one_k_point_ev": 2.263, "largest_force_left_ev_angstrom": 0.041, "structure_from_learned_potential": {"lattice_angstrom": [[9.567, 5.524, 0.0], [-9.567, 5.524, 0.0], [0.0, 0.0, 47.053]], "sites_fractional": [["Ga", 0.9958, 0.4978, 0.598], ["Ga", 0.1685, 0.8338, 0.5869], ["Ga", 0.9999, 0.0046, 0.5951], ["Ga", 0.1616, 0.3338, 0.5982], ["Ga", 0.3321, 0.6637, 0.5984], ["Ga", 0.3261, 0.1652, 0.5967], ["Ga", 0.5012, 0.5019, 0.5987], ["Ga", 0.6717, 0.8345, 0.5955], ["Ga", 0.4939, 0.9957, 0.5935], ["Ga", 0.6562, 0.3259, 0.5975], ["Ga", 0.8389, 0.6674, 0.5984], ["Ga", 0.8281, 0.1643, 0.5971], ["N", 0.1651, 0.6637, 0.5831], ["N", 0.3308, 0.0036, 0.5802], ["N", 0.1647, 0.1707, 0.5822], ["N", 0.3322, 0.499, 0.5839], ["N", 0.499, 0.828, 0.5827], ["N", 0.4947, 0.3325, 0.5833], ["N", 0.6707, 0.6656, 0.5836], ["N", 0.8333, 0.0021, 0.5818], ["N", 0.6622, 0.1634, 0.5822], ["N", 0.8282, 0.4961, 0.5842], ["N", 0.0005, 0.8349, 0.5821], ["N", 0.9961, 0.333, 0.5833], ["Ga", 0.1667, 0.6633, 0.5405], ["Ga", 0.335, 0.0031, 0.5392], ["Ga", 0.1669, 0.1681, 0.5412], ["Ga", 0.3335, 0.4992, 0.5422], ["Ga", 0.4997, 0.8316, 0.5412], ["Ga", 0.4998, 0.3339, 0.5418], ["Ga", 0.6667, 0.6657, 0.5419], ["Ga", 0.8329, 0.0007, 0.5409], ["Ga", 0.6673, 0.1672, 0.5411], ["Ga", 0.8325, 0.4992, 0.5422], ["Ga", 0.9974, 0.8333, 0.5401], ["Ga", 0.9998, 0.3328, 0.5419], ["N", 0.0, 0.5, 0.5275], ["N", 0.1667, 0.8333, 0.5275], ["N", 0.0, 0.0, 0.5275], ["N", 0.1667, 0.3333, 0.5275], ["N", 0.3333, 0.6667, 0.5275], ["N", 0.3333, 0.1667, 0.5275], ["N", 0.5, 0.5, 0.5275], ["N", 0.6667, 0.8333, 0.5275], ["N", 0.5, 0.0, 0.5275], ["N", 0.6667, 0.3333, 0.5275], ["N", 0.8333, 0.6667, 0.5275], ["N", 0.8333, 0.1667, 0.5275], ["Ga", 0.0, 0.5, 0.4859], ["Ga", 0.1667, 0.8333, 0.4859], ["Ga", 0.0, 0.0, 0.4859], ["Ga", 0.1667, 0.3333, 0.4859], ["Ga", 0.3333, 0.6667, 0.4859], ["Ga", 0.3333, 0.1667, 0.4859], ["Ga", 0.5, 0.5, 0.4859], ["Ga", 0.6667, 0.8333, 0.4859], ["Ga", 0.5, 0.0, 0.4859], ["Ga", 0.6667, 0.3333, 0.4859], ["Ga", 0.8333, 0.6667, 0.4859], ["Ga", 0.8333, 0.1667, 0.4859], ["N", 0.1667, 0.6667, 0.4723], ["N", 0.3333, 1.0, 0.4723], ["N", 0.1667, 0.1667, 0.4723], ["N", 0.3333, 0.5, 0.4723], ["N", 0.5, 0.8333, 0.4723], ["N", 0.5, 0.3333, 0.4723], ["N", 0.6667, 0.6667, 0.4723], ["N", 0.8333, 1.0, 0.4723], ["N", 0.6667, 0.1667, 0.4723], ["N", 0.8333, 0.5, 0.4723], ["N", 0.0, 0.8333, 0.4723], ["N", 1.0, 0.3333, 0.4723], ["Ga", 0.1667, 0.6667, 0.4307], ["Ga", 0.3333, 1.0, 0.4307], ["Ga", 0.1667, 0.1667, 0.4307], ["Ga", 0.3333, 0.5, 0.4307], ["Ga", 0.5, 0.8333, 0.4307], ["Ga", 0.5, 0.3333, 0.4307], ["Ga", 0.6667, 0.6667, 0.4307], ["Ga", 0.8333, 1.0, 0.4307], ["Ga", 0.6667, 0.1667, 0.4307], ["Ga", 0.8333, 0.5, 0.4307], ["Ga", 0.0, 0.8333, 0.4307], ["Ga", 1.0, 0.3333, 0.4307], ["N", 0.0, 0.5, 0.4171], ["N", 0.1667, 0.8333, 0.4171], ["N", 0.0, 0.0, 0.4171], ["N", 0.1667, 0.3333, 0.4171], ["N", 0.3333, 0.6667, 0.4171], ["N", 0.3333, 0.1667, 0.4171], ["N", 0.5, 0.5, 0.4171], ["N", 0.6667, 0.8333, 0.4171], ["N", 0.5, 0.0, 0.4171], ["N", 0.6667, 0.3333, 0.4171], ["N", 0.8333, 0.6667, 0.4171], ["N", 0.8333, 0.1667, 0.4171], ["Ga", 0.0, 0.5, 0.3755], ["Ga", 0.1667, 0.8333, 0.3755], ["Ga", 0.0, 0.0, 0.3755], ["Ga", 0.1667, 0.3333, 0.3755], ["Ga", 0.3333, 0.6667, 0.3755], ["Ga", 0.3333, 0.1667, 0.3755], ["Ga", 0.5, 0.5, 0.3755], ["Ga", 0.6667, 0.8333, 0.3755], ["Ga", 0.5, 0.0, 0.3755], ["Ga", 0.6667, 0.3333, 0.3755], ["Ga", 0.8333, 0.6667, 0.3755], ["Ga", 0.8333, 0.1667, 0.3755], ["N", 0.1667, 0.6667, 0.3619], ["N", 0.3333, 1.0, 0.3619], ["N", 0.1667, 0.1667, 0.3619], ["N", 0.3333, 0.5, 0.3619], ["N", 0.5, 0.8333, 0.3619], ["N", 0.5, 0.3333, 0.3619], ["N", 0.6667, 0.6667, 0.3619], ["N", 0.8333, 1.0, 0.3619], ["N", 0.6667, 0.1667, 0.3619], ["N", 0.8333, 0.5, 0.3619], ["N", 0.0, 0.8333, 0.3619], ["N", 1.0, 0.3333, 0.3619], ["H", 0.3333, 1.0, 0.3402], ["H", 0.1667, 0.1667, 0.3402], ["H", 0.3333, 0.5, 0.3402], ["H", 0.5, 0.8333, 0.3402], ["H", 0.6667, 0.6667, 0.3402], ["H", 0.6667, 0.1667, 0.3402], ["H", 0.8333, 0.5, 0.3402], ["H", 0.0, 0.8333, 0.3402], ["H", 1.0, 0.3333, 0.3402], ["Ga", 0.9994, 0.5049, 0.9996], ["Ga", 0.1666, 0.8311, 0.9997], ["Ga", 0.0016, 0.998, 0.0077], ["Ga", 0.171, 0.3375, 0.0012], ["Ga", 0.3358, 0.6658, 0.0015], ["Ga", 0.3386, 0.1698, 0.9999], ["Ga", 0.5061, 0.5036, 0.0015], ["Ga", 0.6662, 0.8401, 0.9983], ["Ga", 0.4879, 0.9943, 0.998], ["Ga", 0.6716, 0.3278, 0.9959], ["Ga", 0.8316, 0.6698, 0.9966], ["Ga", 0.8424, 0.1706, 0.0017], ["N", 0.1681, 0.667, 0.0142], ["N", 0.33, 0.0012, 0.0137], ["N", 0.169, 0.1672, 0.014], ["N", 0.3369, 0.4994, 0.015], ["N", 0.5, 0.8368, 0.0137], ["N", 0.5076, 0.3341, 0.0127], ["N", 0.669, 0.6745, 0.013], ["N", 0.835, 0.9994, 0.0143], ["N", 0.666, 0.16, 0.0122], ["N", 0.8289, 0.5008, 0.0121], ["N", 0.9998, 0.8302, 0.0138], ["N", 0.0052, 0.3397, 0.014], ["Ga", 0.1667, 0.6663, 0.0552], ["Ga", 0.3333, 0.9999, 0.055], ["Ga", 0.1689, 0.1683, 0.0561], ["Ga", 0.3343, 0.5006, 0.0558], ["Ga", 0.5004, 0.8346, 0.0549], ["Ga", 0.5022, 0.3337, 0.0545], ["Ga", 0.6678, 0.6683, 0.0545], ["Ga", 0.8312, 0.9992, 0.0561], ["Ga", 0.6653, 0.1657, 0.0542], ["Ga", 0.8317, 0.4997, 0.0538], ["Ga", 0.9997, 0.8302, 0.0557], ["Ga", 0.0011, 0.3351, 0.0554], ["N", 0.0, 0.5, 0.0688], ["N", 0.1667, 0.8333, 0.0688], ["N", 0.0, 0.0, 0.0688], ["N", 0.1667, 0.3333, 0.0688], ["N", 0.3333, 0.6667, 0.0688], ["N", 0.3333, 0.1667, 0.0688], ["N", 0.5, 0.5, 0.0688], ["N", 0.6667, 0.8333, 0.0688], ["N", 0.5, 0.0, 0.0688], ["N", 0.6667, 0.3333, 0.0688], ["N", 0.8333, 0.6667, 0.0688], ["N", 0.8333, 0.1667, 0.0688], ["Ga", 0.0, 0.5, 0.1104], ["Ga", 0.1667, 0.8333, 0.1104], ["Ga", 0.0, 0.0, 0.1104], ["Ga", 0.1667, 0.3333, 0.1104], ["Ga", 0.3333, 0.6667, 0.1104], ["Ga", 0.3333, 0.1667, 0.1104], ["Ga", 0.5, 0.5, 0.1104], ["Ga", 0.6667, 0.8333, 0.1104], ["Ga", 0.5, 0.0, 0.1104], ["Ga", 0.6667, 0.3333, 0.1104], ["Ga", 0.8333, 0.6667, 0.1104], ["Ga", 0.8333, 0.1667, 0.1104], ["N", 0.1667, 0.6667, 0.124], ["N", 0.3333, 1.0, 0.124], ["N", 0.1667, 0.1667, 0.124], ["N", 0.3333, 0.5, 0.124], ["N", 0.5, 0.8333, 0.124], ["N", 0.5, 0.3333, 0.124], ["N", 0.6667, 0.6667, 0.124], ["N", 0.8333, 1.0, 0.124], ["N", 0.6667, 0.1667, 0.124], ["N", 0.8333, 0.5, 0.124], ["N", 0.0, 0.8333, 0.124], ["N", 1.0, 0.3333, 0.124], ["Ga", 0.1667, 0.6667, 0.1656], ["Ga", 0.3333, 1.0, 0.1656], ["Ga", 0.1667, 0.1667, 0.1656], ["Ga", 0.3333, 0.5, 0.1656], ["Ga", 0.5, 0.8333, 0.1656], ["Ga", 0.5, 0.3333, 0.1656], ["Ga", 0.6667, 0.6667, 0.1656], ["Ga", 0.8333, 1.0, 0.1656], ["Ga", 0.6667, 0.1667, 0.1656], ["Ga", 0.8333, 0.5, 0.1656], ["Ga", 0.0, 0.8333, 0.1656], ["Ga", 1.0, 0.3333, 0.1656], ["N", 0.0, 0.5, 0.1792], ["N", 0.1667, 0.8333, 0.1792], ["N", 0.0, 0.0, 0.1792], ["N", 0.1667, 0.3333, 0.1792], ["N", 0.3333, 0.6667, 0.1792], ["N", 0.3333, 0.1667, 0.1792], ["N", 0.5, 0.5, 0.1792], ["N", 0.6667, 0.8333, 0.1792], ["N", 0.5, 0.0, 0.1792], ["N", 0.6667, 0.3333, 0.1792], ["N", 0.8333, 0.6667, 0.1792], ["N", 0.8333, 0.1667, 0.1792], ["Ga", 0.0, 0.5, 0.2208], ["Ga", 0.1667, 0.8333, 0.2208], ["Ga", 0.0, 0.0, 0.2208], ["Ga", 0.1667, 0.3333, 0.2208], ["Ga", 0.3333, 0.6667, 0.2208], ["Ga", 0.3333, 0.1667, 0.2208], ["Ga", 0.5, 0.5, 0.2208], ["Ga", 0.6667, 0.8333, 0.2208], ["Ga", 0.5, 0.0, 0.2208], ["Ga", 0.6667, 0.3333, 0.2208], ["Ga", 0.8333, 0.6667, 0.2208], ["Ga", 0.8333, 0.1667, 0.2208], ["N", 0.1667, 0.6667, 0.2344], ["N", 0.3333, 1.0, 0.2344], ["N", 0.1667, 0.1667, 0.2344], ["N", 0.3333, 0.5, 0.2344], ["N", 0.5, 0.8333, 0.2344], ["N", 0.5, 0.3333, 0.2344], ["N", 0.6667, 0.6667, 0.2344], ["N", 0.8333, 1.0, 0.2344], ["N", 0.6667, 0.1667, 0.2344], ["N", 0.8333, 0.5, 0.2344], ["N", 0.0, 0.8333, 0.2344], ["N", 1.0, 0.3333, 0.2344], ["H", 0.3333, 1.0, 0.2561], ["H", 0.1667, 0.1667, 0.2561], ["H", 0.3333, 0.5, 0.2561], ["H", 0.5, 0.8333, 0.2561], ["H", 0.6667, 0.6667, 0.2561], ["H", 0.6667, 0.1667, 0.2561], ["H", 0.8333, 0.5, 0.2561], ["H", 0.0, 0.8333, 0.2561], ["H", 1.0, 0.3333, 0.2561], ["O", 0.8176, 0.1612, 0.6362], ["O", 0.0069, 0.7564, 0.7452], ["O", 0.2466, 0.96, 0.6917], ["O", 0.0056, 0.0082, 0.6337], ["O", 0.1975, 0.4278, 0.8043], ["O", 0.7295, 0.3248, 0.7563], ["Y", 0.2357, 0.816, 0.7258], ["Y", 0.5574, 0.7635, 0.8606], ["O", 0.284, 0.4562, 0.7007], ["Y", 0.5109, 0.8418, 0.6548], ["O", 0.3463, 0.2617, 0.8032], ["O", 0.8735, 0.1651, 0.9635], ["Y", 0.8869, 0.7457, 0.9166], ["O", 0.0548, 0.4224, 0.8562], ["O", 0.3458, 0.6606, 0.963], ["O", 0.0406, 0.4131, 0.7511], ["O", 0.1188, 0.1378, 0.7505], ["Y", 0.8882, 0.1872, 0.8653], ["O", 0.3353, 0.0245, 0.7555], ["Y", 0.1427, 0.8269, 0.8621], ["Y", 0.5678, 0.4758, 0.888], ["O", 0.6442, 0.9899, 0.7714], ["O", 0.5709, 0.3668, 0.8504], ["Al", 0.3545, 0.3471, 0.9487], ["Y", 0.5183, 0.6813, 0.9365], ["Y", 0.8893, 0.8847, 0.8373], ["O", 0.2785, 0.0546, 0.8818], ["Y", 0.2851, 0.1423, 0.7207], ["O", 0.6844, 0.8436, 0.6346], ["O", 0.6793, 0.6987, 0.8292], ["Y", 0.2504, 0.5758, 0.7672], ["O", 0.376, 0.6846, 0.9008], ["O", 0.5105, 0.5087, 0.638], ["O", 0.9765, 0.3157, 0.6843], ["O", 0.7859, 0.5254, 0.9015], ["O", 0.0814, 0.4337, 0.9172], ["O", 0.3043, 0.1445, 0.6355], ["O", 0.1033, 0.6211, 0.7031], ["O", 0.0764, 0.2079, 0.8844], ["Y", 0.8181, 0.3383, 0.6594], ["Y", 0.4279, 0.9246, 0.7916], ["Y", 0.9168, 0.5041, 0.7321], ["O", 0.474, 0.3563, 0.7357], ["O", 0.1966, 0.3269, 0.9626], ["O", 0.6292, 0.2873, 0.6359], ["Y", 0.266, 0.002, 0.9331], ["O", 0.2756, 0.9318, 0.8231], ["Al", 0.1173, 0.0683, 0.8828], ["O", 0.1251, 0.0811, 0.8401], ["O", 0.4496, 0.2639, 0.687], ["O", 0.4983, 0.4995, 0.9621], ["O", 0.3231, 0.6591, 0.6378], ["O", 0.9731, 0.7282, 0.8283], ["Y", 0.0692, 0.2746, 0.7209], ["Y", 0.5249, 0.2802, 0.7728], ["O", 0.6536, 0.8736, 0.9597], ["Y", 0.2337, 0.4595, 0.8835], ["Y", 0.6518, 0.7995, 0.7868], ["O", 0.1181, 0.7651, 0.906], ["Y", 0.7725, 0.5129, 0.826], ["O", 0.8628, 0.0662, 0.7156], ["Y", 0.7044, 0.6875, 0.6618], ["O", 0.6334, 0.4805, 0.7936], ["O", 0.8814, 0.6998, 0.6367], ["O", 0.3681, 0.3917, 0.9126], ["O", 0.1656, 0.8298, 0.9612], ["Al", 0.5935, 0.3905, 0.7062], ["O", 0.0945, 0.0475, 0.9227], ["Y", 0.8587, 0.4076, 0.9269], ["O", 0.8013, 0.1935, 0.9071], ["Y", 0.1591, 0.5179, 0.6675], ["O", 0.7527, 0.3959, 0.6997], ["O", 0.4884, 0.7962, 0.818], ["O", 0.9346, 0.9289, 0.7908], ["Y", 0.3239, 0.3312, 0.6604], ["O", 0.9396, 0.2072, 0.8156], ["O", 0.5764, 0.7652, 0.6905], ["Y", 0.0668, 0.889, 0.6588], ["O", 0.8974, 0.4235, 0.8099], ["O", 0.5585, 0.151, 0.8068], ["O", 0.427, 0.5263, 0.8583], ["O", 0.4317, 0.9543, 0.6299], ["O", 0.2123, 0.7387, 0.7777], ["Y", 0.4573, 0.1084, 0.6603], ["O", 0.401, 0.7629, 0.7366], ["Y", 0.188, 0.6556, 0.9358], ["Y", 0.0323, 0.2159, 0.9317], ["O", 0.5588, 0.0151, 0.6861], ["O", 0.1412, 0.1608, 0.6894], ["O", 0.1563, 0.3371, 0.6376], ["O", 0.7015, 0.7932, 0.7429], ["O", 0.6367, 0.5599, 0.6994], ["Y", 0.9178, 0.9067, 0.7319], ["O", 0.3473, 0.1918, 0.9603], ["O", 0.6609, 0.7, 0.8996], ["O", 0.4589, 0.9976, 0.9584], ["O", 0.9956, 0.5006, 0.6371], ["O", 0.8301, 0.7065, 0.9594], ["Y", 0.7702, 0.21, 0.7864], ["O", 0.7612, 0.9651, 0.8575], ["O", 0.6937, 0.2914, 0.9579], ["O", 0.9867, 0.884, 0.8775], ["O", 0.9977, 0.5253, 0.9613], ["Al", 0.037, 0.3972, 0.8198], ["Y", 0.4954, 0.6003, 0.7235], ["Y", 0.6291, 0.9419, 0.722], ["O", 0.4594, 0.5961, 0.7732], ["Y", 0.9342, 0.1006, 0.6652], ["O", 0.9045, 0.8618, 0.686], ["Y", 0.4524, 0.4888, 0.8133], ["Y", 0.1137, 0.1738, 0.7977], ["Y", 0.6688, 0.076, 0.9439], ["Y", 0.0886, 0.8349, 0.7886], ["Y", 0.3847, 0.1536, 0.838]]}, "structure_after_r2scan": {"lattice_angstrom": [[9.567, 5.524, 0.0], [-9.567, 5.524, 0.0], [0.0, 0.0, 47.053]], "sites_fractional": [["Ga", 0.9967, 0.4972, 0.5981], ["Ga", 0.1694, 0.8341, 0.5879], ["Ga", 0.0007, 0.0059, 0.5954], ["Ga", 0.165, 0.3354, 0.5979], ["Ga", 0.3325, 0.6638, 0.5983], ["Ga", 0.3269, 0.1635, 0.5969], ["Ga", 0.5024, 0.5018, 0.5989], ["Ga", 0.6735, 0.8347, 0.5959], ["Ga", 0.4962, 0.996, 0.5936], ["Ga", 0.6578, 0.3261, 0.5976], ["Ga", 0.8423, 0.6701, 0.5989], ["Ga", 0.8293, 0.1642, 0.597], ["N", 0.1655, 0.6637, 0.5832], ["N", 0.3325, 0.003, 0.5805], ["N", 0.1668, 0.1711, 0.5824], ["N", 0.3349, 0.5008, 0.5836], ["N", 0.5007, 0.8282, 0.5828], ["N", 0.4954, 0.3316, 0.5837], ["N", 0.6724, 0.666, 0.5839], ["N", 0.8338, 0.002, 0.5819], ["N", 0.6637, 0.164, 0.5822], ["N", 0.8298, 0.4972, 0.5845], ["N", 0.0026, 0.8372, 0.5822], ["N", 0.9977, 0.3328, 0.5833], ["Ga", 0.1666, 0.6635, 0.5408], ["Ga", 0.3349, 0.0028, 0.5395], ["Ga", 0.1672, 0.1682, 0.5414], ["Ga", 0.3339, 0.4996, 0.5422], ["Ga", 0.5001, 0.8316, 0.5414], ["Ga", 0.4996, 0.3337, 0.5421], ["Ga", 0.667, 0.6658, 0.5422], ["Ga", 0.833, 0.0007, 0.541], ["Ga", 0.6674, 0.1673, 0.5412], ["Ga", 0.8324, 0.4994, 0.5424], ["Ga", 0.9978, 0.8336, 0.5404], ["Ga", 0.9999, 0.3328, 0.5419], ["N", 0.0, 0.5, 0.5275], ["N", 0.1667, 0.8333, 0.5275], ["N", 0.0, 0.0, 0.5275], ["N", 0.1667, 0.3333, 0.5275], ["N", 0.3333, 0.6667, 0.5275], ["N", 0.3333, 0.1667, 0.5275], ["N", 0.5, 0.5, 0.5275], ["N", 0.6667, 0.8333, 0.5275], ["N", 0.5, 0.0, 0.5275], ["N", 0.6667, 0.3333, 0.5275], ["N", 0.8333, 0.6667, 0.5275], ["N", 0.8333, 0.1667, 0.5275], ["Ga", 0.0, 0.5, 0.4859], ["Ga", 0.1667, 0.8333, 0.4859], ["Ga", 0.0, 0.0, 0.4859], ["Ga", 0.1667, 0.3333, 0.4859], ["Ga", 0.3333, 0.6667, 0.4859], ["Ga", 0.3333, 0.1667, 0.4859], ["Ga", 0.5, 0.5, 0.4859], ["Ga", 0.6667, 0.8333, 0.4859], ["Ga", 0.5, 0.0, 0.4859], ["Ga", 0.6667, 0.3333, 0.4859], ["Ga", 0.8333, 0.6667, 0.4859], ["Ga", 0.8333, 0.1667, 0.4859], ["N", 0.1667, 0.6667, 0.4723], ["N", 0.3333, 1.0, 0.4723], ["N", 0.1667, 0.1667, 0.4723], ["N", 0.3333, 0.5, 0.4723], ["N", 0.5, 0.8333, 0.4723], ["N", 0.5, 0.3333, 0.4723], ["N", 0.6667, 0.6667, 0.4723], ["N", 0.8333, 1.0, 0.4723], ["N", 0.6667, 0.1667, 0.4723], ["N", 0.8333, 0.5, 0.4723], ["N", 0.0, 0.8333, 0.4723], ["N", 1.0, 0.3333, 0.4723], ["Ga", 0.1667, 0.6667, 0.4307], ["Ga", 0.3333, 1.0, 0.4307], ["Ga", 0.1667, 0.1667, 0.4307], ["Ga", 0.3333, 0.5, 0.4307], ["Ga", 0.5, 0.8333, 0.4307], ["Ga", 0.5, 0.3333, 0.4307], ["Ga", 0.6667, 0.6667, 0.4307], ["Ga", 0.8333, 1.0, 0.4307], ["Ga", 0.6667, 0.1667, 0.4307], ["Ga", 0.8333, 0.5, 0.4307], ["Ga", 0.0, 0.8333, 0.4307], ["Ga", 1.0, 0.3333, 0.4307], ["N", 0.0, 0.5, 0.4171], ["N", 0.1667, 0.8333, 0.4171], ["N", 0.0, 0.0, 0.4171], ["N", 0.1667, 0.3333, 0.4171], ["N", 0.3333, 0.6667, 0.4171], ["N", 0.3333, 0.1667, 0.4171], ["N", 0.5, 0.5, 0.4171], ["N", 0.6667, 0.8333, 0.4171], ["N", 0.5, 0.0, 0.4171], ["N", 0.6667, 0.3333, 0.4171], ["N", 0.8333, 0.6667, 0.4171], ["N", 0.8333, 0.1667, 0.4171], ["Ga", 0.0, 0.5, 0.3755], ["Ga", 0.1667, 0.8333, 0.3755], ["Ga", 0.0, 0.0, 0.3755], ["Ga", 0.1667, 0.3333, 0.3755], ["Ga", 0.3333, 0.6667, 0.3755], ["Ga", 0.3333, 0.1667, 0.3755], ["Ga", 0.5, 0.5, 0.3755], ["Ga", 0.6667, 0.8333, 0.3755], ["Ga", 0.5, 0.0, 0.3755], ["Ga", 0.6667, 0.3333, 0.3755], ["Ga", 0.8333, 0.6667, 0.3755], ["Ga", 0.8333, 0.1667, 0.3755], ["N", 0.1667, 0.6667, 0.3619], ["N", 0.3333, 1.0, 0.3619], ["N", 0.1667, 0.1667, 0.3619], ["N", 0.3333, 0.5, 0.3619], ["N", 0.5, 0.8333, 0.3619], ["N", 0.5, 0.3333, 0.3619], ["N", 0.6667, 0.6667, 0.3619], ["N", 0.8333, 1.0, 0.3619], ["N", 0.6667, 0.1667, 0.3619], ["N", 0.8333, 0.5, 0.3619], ["N", 0.0, 0.8333, 0.3619], ["N", 1.0, 0.3333, 0.3619], ["H", 0.3333, 1.0, 0.3402], ["H", 0.1667, 0.1667, 0.3402], ["H", 0.3333, 0.5, 0.3402], ["H", 0.5, 0.8333, 0.3402], ["H", 0.6667, 0.6667, 0.3402], ["H", 0.6667, 0.1667, 0.3402], ["H", 0.8333, 0.5, 0.3402], ["H", 0.0, 0.8333, 0.3402], ["H", 1.0, 0.3333, 0.3402], ["Ga", 0.9991, 0.5054, 0.9993], ["Ga", 0.1656, 0.8307, 0.9995], ["Ga", 0.0006, 0.9977, 0.0074], ["Ga", 0.1703, 0.3371, 0.0011], ["Ga", 0.3355, 0.6655, 0.0013], ["Ga", 0.3375, 0.1687, 1.0], ["Ga", 0.505, 0.5026, 0.0012], ["Ga", 0.6658, 0.8401, 0.9984], ["Ga", 0.4867, 0.9936, 0.9979], ["Ga", 0.6711, 0.3279, 0.9957], ["Ga", 0.8301, 0.6694, 0.9965], ["Ga", 0.842, 0.1709, 0.0015], ["N", 0.168, 0.667, 0.014], ["N", 0.3292, 0.0007, 0.0138], ["N", 0.1683, 0.167, 0.014], ["N", 0.3364, 0.4992, 0.0149], ["N", 0.4993, 0.8365, 0.0137], ["N", 0.5069, 0.3336, 0.0126], ["N", 0.6674, 0.6737, 0.0129], ["N", 0.8344, 0.9997, 0.0143], ["N", 0.6653, 0.16, 0.012], ["N", 0.8287, 0.5007, 0.0119], ["N", 0.9988, 0.8298, 0.0137], ["N", 0.0049, 0.3401, 0.0138], ["Ga", 0.1668, 0.6663, 0.055], ["Ga", 0.3332, 0.9999, 0.055], ["Ga", 0.1688, 0.1683, 0.056], ["Ga", 0.3342, 0.5005, 0.0557], ["Ga", 0.5001, 0.8344, 0.0548], ["Ga", 0.5023, 0.3336, 0.0544], ["Ga", 0.6674, 0.6682, 0.0544], ["Ga", 0.8312, 0.9993, 0.0561], ["Ga", 0.6651, 0.1657, 0.054], ["Ga", 0.8316, 0.4996, 0.0538], ["Ga", 0.9996, 0.8302, 0.0555], ["Ga", 0.001, 0.3353, 0.0552], ["N", 0.0, 0.5, 0.0688], ["N", 0.1667, 0.8333, 0.0688], ["N", 0.0, 0.0, 0.0688], ["N", 0.1667, 0.3333, 0.0688], ["N", 0.3333, 0.6667, 0.0688], ["N", 0.3333, 0.1667, 0.0688], ["N", 0.5, 0.5, 0.0688], ["N", 0.6667, 0.8333, 0.0688], ["N", 0.5, 0.0, 0.0688], ["N", 0.6667, 0.3333, 0.0688], ["N", 0.8333, 0.6667, 0.0688], ["N", 0.8333, 0.1667, 0.0688], ["Ga", 0.0, 0.5, 0.1104], ["Ga", 0.1667, 0.8333, 0.1104], ["Ga", 0.0, 0.0, 0.1104], ["Ga", 0.1667, 0.3333, 0.1104], ["Ga", 0.3333, 0.6667, 0.1104], ["Ga", 0.3333, 0.1667, 0.1104], ["Ga", 0.5, 0.5, 0.1104], ["Ga", 0.6667, 0.8333, 0.1104], ["Ga", 0.5, 0.0, 0.1104], ["Ga", 0.6667, 0.3333, 0.1104], ["Ga", 0.8333, 0.6667, 0.1104], ["Ga", 0.8333, 0.1667, 0.1104], ["N", 0.1667, 0.6667, 0.124], ["N", 0.3333, 1.0, 0.124], ["N", 0.1667, 0.1667, 0.124], ["N", 0.3333, 0.5, 0.124], ["N", 0.5, 0.8333, 0.124], ["N", 0.5, 0.3333, 0.124], ["N", 0.6667, 0.6667, 0.124], ["N", 0.8333, 1.0, 0.124], ["N", 0.6667, 0.1667, 0.124], ["N", 0.8333, 0.5, 0.124], ["N", 0.0, 0.8333, 0.124], ["N", 1.0, 0.3333, 0.124], ["Ga", 0.1667, 0.6667, 0.1656], ["Ga", 0.3333, 1.0, 0.1656], ["Ga", 0.1667, 0.1667, 0.1656], ["Ga", 0.3333, 0.5, 0.1656], ["Ga", 0.5, 0.8333, 0.1656], ["Ga", 0.5, 0.3333, 0.1656], ["Ga", 0.6667, 0.6667, 0.1656], ["Ga", 0.8333, 1.0, 0.1656], ["Ga", 0.6667, 0.1667, 0.1656], ["Ga", 0.8333, 0.5, 0.1656], ["Ga", 0.0, 0.8333, 0.1656], ["Ga", 1.0, 0.3333, 0.1656], ["N", 0.0, 0.5, 0.1792], ["N", 0.1667, 0.8333, 0.1792], ["N", 0.0, 0.0, 0.1792], ["N", 0.1667, 0.3333, 0.1792], ["N", 0.3333, 0.6667, 0.1792], ["N", 0.3333, 0.1667, 0.1792], ["N", 0.5, 0.5, 0.1792], ["N", 0.6667, 0.8333, 0.1792], ["N", 0.5, 0.0, 0.1792], ["N", 0.6667, 0.3333, 0.1792], ["N", 0.8333, 0.6667, 0.1792], ["N", 0.8333, 0.1667, 0.1792], ["Ga", 0.0, 0.5, 0.2208], ["Ga", 0.1667, 0.8333, 0.2208], ["Ga", 0.0, 0.0, 0.2208], ["Ga", 0.1667, 0.3333, 0.2208], ["Ga", 0.3333, 0.6667, 0.2208], ["Ga", 0.3333, 0.1667, 0.2208], ["Ga", 0.5, 0.5, 0.2208], ["Ga", 0.6667, 0.8333, 0.2208], ["Ga", 0.5, 0.0, 0.2208], ["Ga", 0.6667, 0.3333, 0.2208], ["Ga", 0.8333, 0.6667, 0.2208], ["Ga", 0.8333, 0.1667, 0.2208], ["N", 0.1667, 0.6667, 0.2344], ["N", 0.3333, 1.0, 0.2344], ["N", 0.1667, 0.1667, 0.2344], ["N", 0.3333, 0.5, 0.2344], ["N", 0.5, 0.8333, 0.2344], ["N", 0.5, 0.3333, 0.2344], ["N", 0.6667, 0.6667, 0.2344], ["N", 0.8333, 1.0, 0.2344], ["N", 0.6667, 0.1667, 0.2344], ["N", 0.8333, 0.5, 0.2344], ["N", 0.0, 0.8333, 0.2344], ["N", 1.0, 0.3333, 0.2344], ["H", 0.3333, 1.0, 0.2561], ["H", 0.1667, 0.1667, 0.2561], ["H", 0.3333, 0.5, 0.2561], ["H", 0.5, 0.8333, 0.2561], ["H", 0.6667, 0.6667, 0.2561], ["H", 0.6667, 0.1667, 0.2561], ["H", 0.8333, 0.5, 0.2561], ["H", 0.0, 0.8333, 0.2561], ["H", 1.0, 0.3333, 0.2561], ["O", 0.8134, 0.1567, 0.6359], ["O", 0.0091, 0.7527, 0.7452], ["O", 0.2529, 0.9536, 0.6923], ["O", 0.0027, 0.0165, 0.6338], ["O", 0.1972, 0.4189, 0.8049], ["O", 0.7298, 0.3122, 0.7574], ["Y", 0.2303, 0.8038, 0.7264], ["Y", 0.5554, 0.7561, 0.8609], ["O", 0.2839, 0.4424, 0.7001], ["Y", 0.5109, 0.8373, 0.6552], ["O", 0.3466, 0.253, 0.8035], ["O", 0.8728, 0.1662, 0.9633], ["Y", 0.8858, 0.7429, 0.9167], ["O", 0.0544, 0.4147, 0.8565], ["O", 0.3471, 0.6601, 0.9629], ["O", 0.0419, 0.4004, 0.7513], ["O", 0.1202, 0.1312, 0.7502], ["Y", 0.8859, 0.1817, 0.8655], ["O", 0.3283, 0.0107, 0.7566], ["Y", 0.1374, 0.8216, 0.8621], ["Y", 0.5662, 0.4701, 0.8885], ["O", 0.6398, 0.9793, 0.7722], ["O", 0.5688, 0.3605, 0.8508], ["Al", 0.3526, 0.3436, 0.9487], ["Y", 0.5212, 0.6814, 0.9368], ["Y", 0.8878, 0.881, 0.8369], ["O", 0.2761, 0.0486, 0.8823], ["Y", 0.2868, 0.1336, 0.7213], ["O", 0.6866, 0.8425, 0.6352], ["O", 0.6782, 0.6925, 0.8294], ["Y", 0.2492, 0.5655, 0.7677], ["O", 0.3781, 0.6809, 0.9008], ["O", 0.5123, 0.5054, 0.6381], ["O", 0.9763, 0.3033, 0.6834], ["O", 0.787, 0.5233, 0.901], ["O", 0.0824, 0.4304, 0.9174], ["O", 0.3012, 0.1338, 0.6359], ["O", 0.1018, 0.6058, 0.7045], ["O", 0.0731, 0.2009, 0.8845], ["Y", 0.8193, 0.3342, 0.6599], ["Y", 0.4243, 0.9141, 0.7921], ["Y", 0.9161, 0.491, 0.7331], ["O", 0.477, 0.3446, 0.7362], ["O", 0.1952, 0.3243, 0.9626], ["O", 0.632, 0.2862, 0.636], ["Y", 0.2633, 0.9986, 0.933], ["O", 0.275, 0.923, 0.824], ["Al", 0.115, 0.0626, 0.8829], ["O", 0.1252, 0.073, 0.8403], ["O", 0.45, 0.2577, 0.6872], ["O", 0.496, 0.4966, 0.9618], ["O", 0.3218, 0.6597, 0.6377], ["O", 0.9703, 0.7238, 0.8284], ["Y", 0.0699, 0.2645, 0.7202], ["Y", 0.5269, 0.2732, 0.7738], ["O", 0.6546, 0.8743, 0.9597], ["Y", 0.2333, 0.4542, 0.8837], ["Y", 0.6456, 0.7872, 0.787], ["O", 0.1153, 0.7605, 0.9061], ["Y", 0.7736, 0.5081, 0.827], ["O", 0.86, 0.0594, 0.7168], ["Y", 0.7083, 0.6851, 0.6622], ["O", 0.635, 0.4733, 0.7943], ["O", 0.8888, 0.7089, 0.6368], ["O", 0.3637, 0.3806, 0.9123], ["O", 0.1645, 0.8271, 0.9611], ["Al", 0.5938, 0.3835, 0.7065], ["O", 0.0901, 0.0409, 0.9229], ["Y", 0.8602, 0.406, 0.9266], ["O", 0.7981, 0.1912, 0.9069], ["Y", 0.1599, 0.5102, 0.6671], ["O", 0.753, 0.3883, 0.7006], ["O", 0.4813, 0.7808, 0.8179], ["O", 0.9377, 0.9249, 0.7905], ["Y", 0.3247, 0.3258, 0.6607], ["O", 0.94, 0.1993, 0.8161], ["O", 0.5758, 0.7604, 0.6909], ["Y", 0.0775, 0.9131, 0.6606], ["O", 0.8956, 0.4148, 0.8109], ["O", 0.5566, 0.1405, 0.8078], ["O", 0.4276, 0.5197, 0.8589], ["O", 0.4372, 0.9537, 0.63], ["O", 0.2074, 0.7264, 0.7782], ["Y", 0.4621, 0.1052, 0.6606], ["O", 0.3994, 0.7537, 0.7373], ["Y", 0.1887, 0.6536, 0.9357], ["Y", 0.0311, 0.2111, 0.9319], ["O", 0.5706, 0.0164, 0.6857], ["O", 0.1363, 0.1397, 0.6885], ["O", 0.1708, 0.3474, 0.6368], ["O", 0.6982, 0.7855, 0.7432], ["O", 0.6339, 0.5512, 0.6991], ["Y", 0.9163, 0.9012, 0.7329], ["O", 0.3449, 0.1884, 0.9604], ["O", 0.6598, 0.695, 0.8997], ["O", 0.4582, 0.9966, 0.9584], ["O", 0.9957, 0.4941, 0.6372], ["O", 0.8251, 0.7043, 0.9593], ["Y", 0.7674, 0.1975, 0.7879], ["O", 0.7575, 0.9605, 0.8567], ["O", 0.6937, 0.2919, 0.9577], ["O", 0.9822, 0.88, 0.8776], ["O", 0.9982, 0.5248, 0.961], ["Al", 0.0367, 0.3891, 0.8202], ["Y", 0.4948, 0.594, 0.7235], ["Y", 0.6269, 0.9351, 0.723], ["O", 0.4574, 0.5826, 0.7731], ["Y", 0.9104, 0.081, 0.6664], ["O", 0.9002, 0.861, 0.6865], ["Y", 0.452, 0.4796, 0.814], ["Y", 0.1146, 0.1678, 0.7976], ["Y", 0.6679, 0.0764, 0.944], ["Y", 0.0907, 0.8306, 0.7886], ["Y", 0.3828, 0.1451, 0.8387]]}, "definitions": "The barrier for holes is the channel's valence edge less the insulator's, and that for electrons is the insulator's conduction edge less the channel's. By our own rule, the glass's valence edge passes over one filled level for every 20 anions, which in oxides usually puts it 0.2 to 0.7 eV under the highest, and with nitrogen can put it further. Its conduction edge passes over up to as many empty levels that are spread over fewer than ten atoms.", "run_times": ["r²SCAN and HSE06 on the channel's crystal (4 atoms): 11 s on 16 vCPUs (Intel Xeon).", "melt, quench and vibrations of the glass with PET-MAD, 6 runs (100 atoms): 1,407 to 1,757 s each on 4 vCPUs (AMD EPYC).", "r²SCAN relaxation of the glass in the DFT code, 6 runs (100 atoms): 154 to 314 s each on 16 vCPUs (AMD EPYC).", "levels of the glass in the DFT code, once with HSE06 and twice with dielectric-dependent PBE0, 6 runs (100 atoms): 286 to 358 s each on 16 vCPUs (AMD EPYC, Intel Xeon).", "melt and quench of the insulator on the channel with PET-MAD, 10 runs (282 atoms): 1,292 to 1,798 s each on 16 vCPUs (AMD EPYC, Intel Xeon).", "r²SCAN relaxation of the stack in the DFT code, 10 runs (372 atoms): 326 to 646 s each on 16 vCPUs (AMD EPYC, Intel Xeon)."]}